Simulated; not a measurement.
{"formula": "Sc2HfZn", "space_group": "P4/mmm", "property": "magnetic ground state among collinear orders", "method": {"name": "r²SCAN", "program": "dft", "known_error": "On metals with no moment on V to Ni or in an f shell in our tests, it told rightly whether a magnet has a net moment or is an antiferromagnet in 4 of 7, gave moments to 7 of 18 that have no magnetic order, and made weak magnets' moments several times too large. Its competing phases and elements may have used any of our builds. Put on one zero, their energies agreed within 0.13 meV per atom in nine of ten, but about one magnetic run in fifty ended in another state."}, "notes": ["The moments are spins alone, and a site's is that within a sphere whose radius is about 0.4 of its atom's shortest bond.", "The values with spin–orbit coupling rest on a further run, with no atom moved and the spins started along c. All the others leave it out."], "caution": "Some of these results are doubtful; see the notes after them.", "values": {"magnetic_order": "antiferromagnetic", "kind_of_order_is_decided_in_this_method": false, "net_moment_μB_per_formula_unit": 0.0, "site_moments_μB": {"Hf": [0.14, -0.14]}, "with_spin_orbit": {"sizes_of_spin_moments_μB": {"Hf": 0.14}}, "without_it_on_the_same_k_points": {"sizes_of_spin_moments_μB": {"Hf": 0.19}}, "list_of_orders": [{"order": "the ground state's order (spins opposed in all of the Hf–Hf pairs at 3.21 Å)", "energy_meV_per_magnetic_atom": -2.4}, {"order": "no moments", "energy_meV_per_magnetic_atom": 0}]}, "structure": {"cell": {"a": 3.212, "c": 8.107}, "sites": [["Sc", "2g", 0, 0, 0.2756], ["Hf", "1c", 0.5, 0.5, 0], ["Zn", "1d", 0.5, 0.5, 0.5]], "relaxed_in": "r²SCAN", "starting_structure": "a calculated one from the Alexandria database"}, "ground_state": {"method": "r²SCAN", "program": "dft", "energy_above_hull_meV_per_atom": 52}, "notes_on_the_results": {"notes": ["By their coarse meshes of k-points, the list's energies can be several meV off.", "The magnetic order is undecided, since the lowest states are too close to rank with confidence. The values are for one of them. Spins are opposed in all of the Hf–Hf pairs at 3.21 Å and in none at 4.54 Å. The spins form alternating (110) layers, 2.3 Å apart. Only some starts reach its moments, and DFT often gives such a metal moments that the real one lacks, so this one's may not be real.", "This is the lowest state found from eight collinear starts. The list's distances and energies, per Hf, are from rougher runs with fewer k-points, on the structure relaxed from parallel spins. With the full k-points, and relaxed only where that promised a gain, this state lies 1.3 meV per Hf below the state without moments. Relaxing this order promised next to no gain, so its structure is the one to which the parallel start relaxed."]}}